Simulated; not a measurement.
{"formula": "CaMn2As2", "space_group": "P-3m1", "property": "dielectric response", "method": {"name": "r²SCAN finite displacements for the vibrations and the Born charges, by forces and Berry phases, and HSE06 perturbation theory for the electronic permittivity, at 0 K, in its magnetic order", "program": "dft", "known_error": "In our tests of this method on magnetic insulators in which HSE06 gave a value, most of them with a U, the electronic permittivity was typically 5% from the measured one (12 crystals, whose mean errors reached 10%), and the static one typically 7% (15, many measured at room temperature, whose mean errors reached 21%)."}, "notes": ["Perturbation theory here doesn't take r²SCAN with spin, so the electronic permittivity is HSE06's, on the same structure.", "The indices and the reflectance, at normal incidence, hold well below the gap and above the vibrations, and the polarisability is by Clausius and Mossotti's relation. A single permittivity is a mean over directions, and the single index and the reflectance follow from the mean electronic permittivity. The principal indices are listed lowest first, and the birefringence is their spread.", "Tensors have x along a and y in the plane of a and b, and a Born tensor is that of the atom at its site's listed position, with a row for each direction of the field.", "The listed frequencies are harmonic, at Γ and transverse, with each degenerate set given once. Stability away from Γ wasn't calculated.", "The remaining notes are on the crystal's structure and ground state.", "A non-collinear magnetic order, of which none was calculated, may be lower.", "r²SCAN can choose the wrong magnetic order, or give one to a crystal that really has none."], "caution": "Some of these results are doubtful; see the notes after them.", "structure": {"cell": {"a": 4.225, "c": 6.968}, "sites": [["Ca", "1a", 0, 0, 0], ["Mn", "2d", "1/3", "2/3", 0.3797], ["As", "2d", "1/3", "2/3", 0.7414]], "relaxed_in": "r²SCAN", "starting_structure": "a calculated one from the Materials Project"}, "values": {"static_permittivity": 13.5, "electronic_permittivity": 8.88, "ionic_permittivity": 4.62, "refractive_index": 2.98, "principal_refractive_indices": [2.97, 2.97, 3.0], "birefringence": 0.03, "reflectance_below_the_gap": 0.248, "electronic_polarisability_Å3_per_formula_unit": 18.6, "static_permittivity_tensor": [[12.7, 0, 0], [0, 12.7, 0], [0, 0, 15.0]], "electronic_permittivity_tensor": [[8.82, 0, 0], [0, 8.82, 0], [0, 0, 9.0]], "born_charges_e": [{"site": "Ca", "mean": 2.63, "tensor": [[2.22, 0, 0], [0, 2.22, 0], [0, 0, 3.46]]}, {"site": "Mn", "mean": 1.2, "tensor": [[1.32, 0, 0], [0, 1.32, 0], [0, 0, 0.96]]}, {"site": "As", "mean": -2.51, "tensor": [[-2.43, 0, 0], [0, -2.43, 0], [0, 0, -2.69]]}], "infrared_active_frequencies_cm-1": [153, 195, 217, 240], "permittivity_that_each_adds": [0.78, 1.84, 1.84, 0.17], "other_optical_frequencies_cm-1": [100, 163, 206, 208], "highest_polar_longitudinal_frequency_cm-1": 265}, "ground_state": {"method": "r²SCAN", "program": "dft", "energy_above_hull_meV_per_atom": 0, "magnetic_order": "antiferromagnetic"}, "notes_on_the_results": {"notes": ["Of the 4.62 that the ions add to the mean permittivity, 1.84 comes from the vibration at 217 cm⁻¹ (kinetic energy 49% As and 45% Mn), 1.84 from that at 195 cm⁻¹ (81% Ca and 19% As) and 0.78 from that at 153 cm⁻¹ (81% Ca and 18% Mn). The polar vibrations' mean frequency, weighted by what each adds and taken over inverse squares, is 194 cm⁻¹.", "The lowest optical vibration's kinetic energy is 59% As and 41% Mn, and the highest one's 63% Mn and 31% As.", "Where the gap without exact exchange is narrow or closed, as it is here, HSE06's electronic permittivity can be far off.", "Whether it has a gap depends on its magnetic state, since it is a metal in at least one other that was tried.", "The structure's symmetry forbids piezoelectricity.", "For comparison, the crystal was relaxed again and calculated wholly in PBEsol, with a U of 3.9 eV on Mn. Its volume there is 1.8% larger. That gives a mean electronic permittivity of 10.44 and a static one of 15.7, with the lowest vibration at 99 cm⁻¹. That relaxation, and any run in PBEsol with phonons or Berry phases, count in this record's times, but not in its values.", "The remaining notes are on the crystal's structure and ground state.", "Learned potentials relaxed some other structures of this formula and put them higher, and DFT didn't calculate them, so one may still be lower.", "In rougher runs, whose k-points may differ, another magnetic order has nearly the lowest one's energy, and a gap in r²SCAN that is about 0.6 eV wider.", "Without a U, the gap in r²SCAN of a compound with moments on an open d shell can be several times too narrow."]}, "run_times": {"this_property": ["r²SCAN finite-difference Γ-point phonons with their ground state (5 atoms, 243 k-points, spin-polarised): 1.8 min on 16 vCPUs (AMD EPYC).", "r²SCAN single point with Berry-phase polarisation, 6 runs (5 atoms, 486 k-points, spin-polarised): 64 s to 2.1 min each on 4 vCPUs (AMD EPYC), summing to 11 min.", "HSE06 single point (5 atoms, 100 k-points, spin-polarised): 34 s on 16 vCPUs (AMD EPYC).", "HSE06 DFPT permittivity and Born charges with their ground state (5 atoms, 100 k-points, 600-point k-mesh for the field's response in a reduced basis, 1,568-point k-mesh for the sum of the electric susceptibility, 18-point k-mesh for the exact exchange in that response, spin-polarised): 9.6 min on 32 vCPUs (AMD EPYC).", "PBEsol+U single point, 3 runs (5 atoms, spin-polarised): from 7 s (144 k-points) to 14 s (450 k-points) on 4 vCPUs (AMD EPYC), summing to 35 s.", "PBEsol+U relaxation (5 atoms, 240 k-points, spin-polarised, 5 steps): 14 s on 4 vCPUs (AMD EPYC).", "PBEsol+U single point with band energies, 3 runs (5 atoms, 450 k-points, spin-polarised): from 12 s (bands at 15 k-points) to 34 s (bands at 174 k-points) on 4 vCPUs (AMD EPYC), summing to 62 s.", "PBEsol+U DFPT Γ-point phonons, permittivity and Born charges with their ground state (5 atoms, 243 k-points, 400-point k-mesh for the field's response in a reduced basis, 2,048-point k-mesh for the sum of the electric susceptibility, spin-polarised): 3.0 min on 16 vCPUs (AMD EPYC).", "Together these used 7.4 vCPU-hours."]}}